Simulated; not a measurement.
{"step": "HCN* → CH* + N*", "face": "hexagonal MoSi₂(10-11)", "about": "Part of a network of reactions for the thermal atomic layer deposition of MoSi2 on itself. The slab was cut from the crystal at rev-vdW-DF2's lattice (a = 4.612, c = 6.600 Å), and is 6.8 Å thick, with its lowest 45% of atoms held and Si outermost. In rev-vdW-DF2 it had the lowest surface energy, by only 0.7%, of 24 endings of 6 low-index faces that aren't polar, each in its smallest cell, at chemical potentials midway between those of the film's equilibria with its two neighbouring solids. In rev-vdW-DF2's tests of this slab with Cl, CO and an adatom, a finer k-mesh than the energies' moved an energy of adsorption by up to 0.02 eV (1.5%), a wider cell (where the site was the same) by 0.02 eV (1.3%), and more held layers by 0.03 eV (2.0%), where the percentages are of those energies' mean size. The solid MoSi2 of a cycle's reactions is the usual form, against which this one's static energy is +0.028 eV an atom in rev-vdW-DF2. The film is taken to be this form of the crystal, though it may grow in another, or be amorphous.", "method": "Plane-wave PAW DFT in our DFT code. rev-vdW-DF2 made the structures and vibrations, from starts that learned potentials proposed, and r²SCAN+rVV10, optB88-vdW and RPBE are single points on those structures. optB88-vdW is close kin to rev-vdW-DF2, so their agreement shows little, and RPBE has no dispersion, so it binds large fragments too weakly. A star marks what is adsorbed. Each fragment is alone in its cell on a clean face, where a film that grows is crowded and rough. Energies are electronic, with no zero-point energy unless they say so. The slab is Mo18Si42, with its lowest 27 atoms held, in a cell of 1.07 nm² by 22.5 Å, with a dipole correction. Its k-mesh is 2×2 shifted for structures and 3×3 for energies, which are extrapolated from a Gaussian smearing of 0.2 eV. Each energy had a search for lower electronic states. rev-vdW-DF2's also tested for a magnet, and the other methods have spin only where it found one. Wavenumbers are with the slab held still, so by the reduced mass the stretch of a bond to one of its atoms is too low, by up to about half where that atom is much the lighter. Reactants and products are each at their lowest found, and apart, from runs that aren't among those timed here. Free molecules and solids were relaxed in rev-vdW-DF2 too, in cells and meshes of their own, and each method has one cutoff for them and the slab. Atoms count as bonded within 1.22 times the sum of their covalent radii plus 0.1 Å, and hollows of different stacking aren't told apart.", "search": "The learned potential PET-MAD began 18 scans and 40 guesses with the bonds half made, and refined the lowest, which it also tried at 24 other places. Another learned potential climbed from 32 copies of the lowest tops. DFT tried 4 of the lowest paths, and a lower one may exist. Moves between sites and conformers are taken to be faster than the step. One calculator jumped between all these structures, which is the likely cause of any warning on its trajectory's energy.", "known_errors": ["Against 15 barriers of small molecules on Ru, Rh, Ir and NiAl, derived from measurements (three are those of functionals that match molecular beams, one of them RPBE), the mean absolute error was 0.41 eV (46% of the mean size) in rev-vdW-DF2, 0.50 (55%) in r²SCAN+rVV10, 0.35 (39%) in optB88-vdW and 0.16 (18%) in RPBE. On average rev-vdW-DF2 put the 7 from the gas 0.56 eV (77%) too low, the 5 splittings on the surface 0.29 eV (31%) too low and the 3 recombinations 0.28 eV (22%) too high. In rev-vdW-DF2, 29 differences between them of over 0.2 eV (0.87 on average) were 58% off, and 86% had the right sign. So rev-vdW-DF2 missed our pass mark (0.2 eV and 25%, with differences under 50% off and 85% right in sign). RPBE met it. Trends between faces are barely tested. No measured case had a halogen, a precursor or a large ligand, or was on Mo or a silicide.", "A random 162 steps were searched again on PET-MAD alone, about three times as hard and from another seed. In rev-vdW-DF2 its top was over 0.1 eV lower (about 14% of a typical barrier) in 24, and that much higher in 11. Only 10 of the lower ones were converged saddles that lead to the products, and those were at most 0.5 eV lower.", "As a test of the program alone, VASP made r²SCAN+rVV10 single points on the same structures for 1099 steps of smaller fragments without spin. Its barriers differed from our DFT code's by a mean 0.004 eV (0.6% of their mean size), and by at most 0.03."], "outcome": "The top is a saddle that was converged on DFT's forces, with a negative curvature along its mode. DFT relaxations from its two sides gave the structures before and after it. Those could stop at 0.05 eV/Å, so either may be a shelf and no true minimum.", "top_above_the_reactants_eV": {"rev-vdW-DF2": 1.73, "r²SCAN+rVV10": 1.91, "optB88-vdW": 1.77, "RPBE": 1.57, "range": "0.34 eV, 19% of their mean size (0.18 eV without RPBE)"}, "top_above_the_free_molecule_eV": {"rev-vdW-DF2": -0.36, "r²SCAN+rVV10": -0.37, "optB88-vdW": -0.27, "RPBE": 0.41, "range": "0.78 eV, 221% of their mean size (0.10 eV without RPBE)", "signs": "differ, but only by RPBE's"}, "reaction_energy_eV": {"rev-vdW-DF2": 0.2, "r²SCAN+rVV10": 0.18, "optB88-vdW": 0.16, "RPBE": 0.04, "range": "0.16 eV, 110% of their mean size (0.04 eV without RPBE)", "signs": "agree"}, "rates": {"about": "By transition-state theory, at kT/h over the highest in free energy of the top and the two sides, with no tunnelling, diffusion or count of equivalent paths. Where two fragments meet, a constant is per site, and is to be multiplied by both coverages. The adsorbate's atoms vibrate harmonically on a rigid slab, with imaginary modes and those under 50 cm⁻¹ raised to that, which understates the entropy of what is loosely bound.", "°C": [200, 300, 400], "forward": {"rev-vdW-DF2_zero_point_change_to_the_top_eV": -0.09, "rev-vdW-DF2_prefactor_over_the_top_at_300_°C_per_s": "1.6e+13", "log10_rate_constant_per_s": {"rev-vdW-DF2": [-4.3, -1.2, 1.0], "r²SCAN+rVV10": [-6.3, -2.8, -0.3], "optB88-vdW": [-4.7, -1.5, 0.7], "RPBE": [-2.7, 0.2, 2.2], "range": [3.6, 3.0, 2.5], "range_without_RPBE": [2.0, 1.6, 1.3]}}, "backward": {"rev-vdW-DF2_zero_point_change_to_the_top_eV": -0.03, "rev-vdW-DF2_prefactor_over_the_top_at_300_°C_per_s": "1.0e+13", "log10_rate_constant_per_s": {"rev-vdW-DF2": [-3.1, -0.2, 1.8], "r²SCAN+rVV10": [-5.2, -2.0, 0.3], "optB88-vdW": [-3.9, -0.9, 1.2], "RPBE": [-3.1, -0.2, 1.8], "range": [2.1, 1.8, 1.5], "range_without_RPBE": [2.1, 1.8, 1.5]}}, "from_the_gas": {"about": "Of an ideal gas that is trapped at every collision, and then either leaves or takes this step, on 15 sites a nm².", "collisions_per_site_and_s_at_10_Pa": [16000.0, 14000.0, 13000.0], "log10_chance_per_collision": {"rev-vdW-DF2": [-0.5, -1.1, -1.4], "r²SCAN+rVV10": [-0.5, -1.0, -1.4], "optB88-vdW": [-1.4, -1.8, -2.1], "RPBE": [-8.7, -7.8, -7.2], "range": [8.2, 6.8, 5.8], "range_without_RPBE": [0.9, 0.8, 0.7]}}}, "in_rev-vdW-DF2": {"apart": {"HCN*": "C to 1 Mo and 1 Si; N to 1 Mo and 2 Si", "CH*": "C to 1 Mo and 3 Si", "N*": "N to 1 Mo and 2 Si"}, "along_the_path": {"before": {"eV_against_the_top_on_the_structures_mesh": -0.07, "parting_C1–N3_Å": 1.6, "bonded": "C to 2 Mo and 2 Si; N to 1 Mo and 2 Si"}, "top": {"eV_against_the_top_on_the_structures_mesh": 0.0, "parting_C1–N3_Å": 1.92, "bonded": "C to 2 Mo and 2 Si; N to 1 Mo and 2 Si"}, "after": {"eV_against_the_top_on_the_structures_mesh": -1.11, "parting_C1–N3_Å": 3.89, "bonded": "C to 1 Mo and 2 Si; N to 1 Mo and 2 Si"}}, "at_the_top": {"bonds_to_the_slab_Å": {"C1–Si(s)": [2.21, 2.34], "C1–Mo(s)": [2.23, 2.24], "N3–Si(s)": [1.78, 1.8], "N3–Mo(s)": [2.36]}, "own_bonds_Å": {"C1–H2": 1.1}, "bader_charge_e": -2.32, "bader_charges_e": {"C1": -0.68, "H2": 0.08, "N3": -1.73}, "work_function_eV": {"clean": 5.07, "with_it": 5.0}, "d_band_centre_of_the_bonded_atoms_when_clean_eV": -0.16, "largest_move_of_a_slab_atom_Å": 0.19, "wavenumbers_cm-1": "291i 265 369 424 509 649 840 1036 3023", "structure_Å": "C1 0.00 0.00 0.04; H2 0.33 -0.02 1.08; N3 -1.66 -0.88 0.45; Mo(s) 1.23 -0.80 -1.64; Mo(s) -0.04 1.90 -1.14; Si(s) -0.82 -2.10 -0.57; Si(s) -2.06 0.81 0.11; Mo(s) -3.19 -1.45 -1.24"}}, "notes": ["No barrier was sought between the gas and its adsorbed state."], "run_times": ["a search for a fragment's poses with the learned potential PET-MAD (63 atoms): 131 s on 16 vCPUs (Intel Xeon).", "a search for a step's saddles with the learned potential PET-MAD (63 atoms): 728 s on 16 vCPUs (Intel Xeon).", "rev-vdW-DF2 search for a saddle and its ends in our DFT code, with the learned potential PET-MAD choosing the steps, 2 runs (63 atoms): 246 to 337 s each on 16 vCPUs (AMD EPYC, Intel Xeon).", "rev-vdW-DF2 relaxation of a slab in our DFT code (60 atoms): 35 s on 16 vCPUs (Intel Xeon).", "rev-vdW-DF2 single point on a slab in our DFT code, with a search for lower electronic states, 3 runs (60 to 63 atoms): 17 to 202 s each on 16 vCPUs (AMD EPYC).", "r²SCAN+rVV10 single point on a slab in our DFT code, with a search for lower electronic states, 2 runs (60 to 63 atoms): 61 to 205 s each on 16 vCPUs (AMD EPYC, Intel Xeon).", "optB88-vdW single point on a slab in our DFT code, with a search for lower electronic states, 2 runs (60 to 63 atoms): 78 to 101 s each on 16 vCPUs (Intel Xeon).", "RPBE single point on a slab in our DFT code, with a search for lower electronic states, 2 runs (60 to 63 atoms): 34 to 39 s each on 16 vCPUs (AMD EPYC, Intel Xeon).", "searches for saddles and their ends with a learned potential, and not DFT (63 atoms): 32 s on one shared H100.", "rev-vdW-DF2 force constants of an adsorbate by finite differences in our DFT code (63 atoms): 479 s on 16 vCPUs (Intel Xeon)."]}